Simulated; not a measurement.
{"formula": "SrZnNiF6", "space_group": "P-31c", "property": "band gap", "method": {"name": "HSE06, without phonons or spin–orbit coupling", "program": "dft", "known_error": "In our tests on 44 magnetic insulators of 3d metals, HSE06 missed the measured gap, mostly an edge of absorption, by 0.7 eV on average, and was usually too wide."}, "notes": ["The least direct gap is taken within one spin.", "Excitations within a partly filled d shell can absorb light far below this gap.", "The remaining notes are on the crystal's structure and ground state.", "r²SCAN+U can choose the wrong magnetic order, or give one to a crystal that really has none."], "caution": "The crystal's structure or ground state is in some doubt; see the notes after the results.", "structure": {"cell": {"a": 5.279, "c": 10.448}, "sites": [["Sr", "2b", 0, 0, 0], ["Zn", "2c", "1/3", "2/3", 0.25], ["Ni", "2d", "2/3", "1/3", 0.25], ["F", "12i", 0.0031, 0.3658, 0.6434]], "relaxed_in": "r²SCAN+U (U = 2.4 eV on Ni)", "starting_structure": "a calculated one from the Alexandria database"}, "values": {"band_gap_eV": 6.34, "gap_type": "between opposite spins", "valence_top_at": "M", "conduction_bottom_at": "Γ", "least_direct_gap_eV": 6.43, "least_direct_gap_at": "Γ", "sizes_of_the_largest_moments_within_atomic_spheres_μB": {"Ni": 1.76}}, "ground_state": {"method": "r²SCAN+U", "program": "dft", "energy_above_hull_meV_per_atom": 13, "band_gap_eV": 5.37, "magnetic_order": "ferromagnetic", "kind_of_order_is_decided_in_this_method": false}, "notes_on_the_results": {"notes": ["The valence top is in the minority spin, and the conduction bottom in the other.", "The remaining notes are on the crystal's structure and ground state.", "The magnetic order is undecided, since the lowest states are too close to rank with confidence.", "The gap depends on the order: in r²SCAN+U and on the same k-points, another state, with opposed spins and no net moment, has a gap that is 0.05 eV wider."]}, "run_times": {"this_property": ["HSE06 single point with band energies (18 atoms, 32 k-points, bands at 3 k-points, spin-polarised): 53 s on 16 vCPUs (AMD EPYC)."]}}